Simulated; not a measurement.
{"formula": "NaH3F4", "space_group": "R-3c", "property": "band gap", "method": {"name": "HSE06, without phonons or spin–orbit coupling, but for the values that name the coupling", "program": "dft"}, "caution": "The crystal's structure or ground state is in some doubt; see the notes after the results.", "values": {"band_gap_eV": 9.61, "gap_type": "direct", "valence_top_at": "Γ", "conduction_bottom_at": "Γ", "least_direct_gap_eV": 9.61, "band_gap_with_spin_orbit_eV": 9.61}, "structure": {"cell": {"a": 6.438, "c": 13.191}, "sites": [["Na", "6b", 0, 0, 0], ["H", "18e", 0.2116, 0, 0.25], ["F", "6a", 0, 0, 0.25], ["F", "18e", 0.3663, 0, 0.25]], "relaxed_in": "r²SCAN", "starting_structure": "a guess, made by putting other elements into another crystal's structure, and relaxing or resizing it with learned potentials"}, "ground_state": {"method": "r²SCAN", "program": "dft", "energy_above_hull_meV_per_atom": 0, "band_gap_eV": 8.12, "magnetic_order": "none"}, "notes_on_the_results": {"notes": ["Spin–orbit coupling doesn't change the gap in r²SCAN on this structure, and so is taken not to change HSE06's.", "The remaining notes are on the crystal's structure and ground state.", "The crystal's relaxation moved far from the starting structure."], "on_the_method": {"known_error": "In our tests on 19 halides to which it gave over 6 eV, HSE06 was 2 eV narrower than the measured gap on average."}}, "run_times": {"this_property": ["HSE06 single point with band energies (16 atoms, 50 k-points, bands at 2 k-points): 12 s on 16 vCPUs (Intel Xeon).", "r²SCAN+SOC single point with band energies (16 atoms, 4×4×4 k-mesh, with a search for the band edges over many further k-points): 5 s on 16 vCPUs (AMD EPYC).", "Together these used 4.5 vCPU-minutes.", "Of these, the runs added for a study of the band edges with spin–orbit coupling (methods run: r²SCAN+SOC) used 80 vCPU-seconds.", "A calculation may also rest on runs that weren't added for it."]}}